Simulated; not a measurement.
{"material": "amorphous Nb₀.₇Pr₀.₃O₁.₆N₀.₄ on GaN", "family": "amorphous insulators on GaN and silicon carbide", "design": {"channel": "GaN", "host": "Nb", "guest": "Pr", "share": 0.3, "nitrogen": 0.2}, "what": "one periodic stack of amorphous Nb₀.₇Pr₀.₃O₁.₆N₀.₄ and GaN(0001), with two interfaces", "formula": "Ga120Nb25Pr11H18N136O64", "method": "Quenched from the melt with the learned potential PET-MAD, and partly relaxed in r²SCAN (our DFT code) with the channel's inner planes held. The barriers use this stack's line-up, HSE06 edges for the channel, and dielectric-dependent PBE0 edges for the vibrating glass. The channel is two mirrored halves, whose backs are capped with hydrogen and face each other across a gap.", "check_against_measurements": {"summary": "Barriers for holes were compared with 18 photoemission values from three groups, mostly of simple oxides on GaN. A change of insulator within one group's values was 0.63 eV off, against 1.03 eV for predicting no change, but among the metal oxides alone it was hardly better than predicting no change. Barriers for electrons failed the same check (1.6 eV off, no better than no change), and oxynitrides, the interface's own dipole and the other properties are unchecked.", "properties": {"barrier for holes": {"bar": "missed, with an error in a change of 0.63 eV, where 0.5 was allowed and predicting no change gives 1.03", "least_change_taken_as_resolved": "0.65 eV"}}, "failed": {"barrier for electrons": "an error in a change of 1.63 eV, against a bar of 0.50 and 1.60 for predicting no change"}}, "known_limit": "Against 12 measured cases on GaN and SiC, ten of this method's conduction edges were within about 0.8 eV, as often high as low. MgO's was about 3 eV too low, and that of an oxide of Al and Ti 1.5 eV too high. So a change in the barrier for electrons between insulators was no better than predicting none. Where our DFT code holds a lanthanide's 4f shell in the core, it uses pslibrary's PAW files with an added f projector. That projector was set by agreement with VASP, so a repeat in VASP isn't wholly independent.", "caveats": ["The learned potential treated Pr as La. DFT has Pr with its 4f shell in the core, so the edges leave out any 4f levels.", "By our own rule, a cell is partly crystallised if its cations' strongest Bragg peak is over half a perfect crystal's. Glassy ones have 0.15 to 0.4 of it, and some lie between.", "The hybrid's gaps of these glasses can miss those of real films by about 2 eV either way. Silica's is 9.9 eV against a measured 8.9 (Afanas'ev and Stesmans, 2000), and MgO's barriers on GaN are 2.3 eV for holes and 0.1 for electrons, against a measured 1.2 and 2.8 (Supardan and colleagues, 2019)."], "quench_ps": 13.8, "partly_crystallised": false, "strongest_bragg_peak_of_the_cations": 0.248, "barriers_ev": {"electrons": 0.893, "holes": -0.16}, "r2scan_gap_at_one_k_point_ev": 1.778, "largest_force_left_ev_angstrom": 0.124, "structure_from_learned_potential": {"lattice_angstrom": [[9.567, 5.524, 0.0], [-9.567, 5.524, 0.0], [0.0, 0.0, 47.681]], "sites_fractional": [["Ga", 0.9974, 0.5016, 0.5876], ["Ga", 0.1675, 0.8376, 0.5869], ["Ga", 0.9974, 0.0001, 0.5813], ["Ga", 0.1607, 0.3309, 0.5875], ["Ga", 0.3323, 0.669, 0.5817], ["Ga", 0.332, 0.1685, 0.5871], ["Ga", 0.5039, 0.5059, 0.59], ["Ga", 0.6657, 0.8347, 0.5888], ["Ga", 0.4969, 0.0041, 0.5902], ["Ga", 0.6627, 0.3349, 0.5889], ["Ga", 0.8299, 0.669, 0.5883], ["Ga", 0.8281, 0.1732, 0.5903], ["N", 0.1651, 0.6687, 0.5742], ["N", 0.3333, 0.0033, 0.5736], ["N", 0.1644, 0.1675, 0.574], ["N", 0.3319, 0.4998, 0.5761], ["N", 0.4999, 0.8373, 0.5755], ["N", 0.4975, 0.3379, 0.5747], ["N", 0.6646, 0.67, 0.574], ["N", 0.8312, 0.0052, 0.5762], ["N", 0.6624, 0.1682, 0.5749], ["N", 0.8312, 0.5024, 0.5757], ["N", 0.9982, 0.8334, 0.5742], ["N", 0.9958, 0.3337, 0.5746], ["Ga", 0.1651, 0.6667, 0.5328], ["Ga", 0.3345, 0.0009, 0.5336], ["Ga", 0.1682, 0.1678, 0.5327], ["Ga", 0.3341, 0.4986, 0.5336], ["Ga", 0.5017, 0.8361, 0.5336], ["Ga", 0.5006, 0.3343, 0.534], ["Ga", 0.6661, 0.6666, 0.5338], ["Ga", 0.8313, 0.0011, 0.5337], ["Ga", 0.6659, 0.1671, 0.5344], ["Ga", 0.8323, 0.4998, 0.5342], ["Ga", 0.9995, 0.8317, 0.5329], ["Ga", 0.9985, 0.3327, 0.5339], ["N", 0.0, 0.5, 0.5205], ["N", 0.1667, 0.8333, 0.5205], ["N", 0.0, 0.0, 0.5205], ["N", 0.1667, 0.3333, 0.5205], ["N", 0.3333, 0.6667, 0.5205], ["N", 0.3333, 0.1667, 0.5205], ["N", 0.5, 0.5, 0.5205], ["N", 0.6667, 0.8333, 0.5205], ["N", 0.5, 0.0, 0.5205], ["N", 0.6667, 0.3333, 0.5205], ["N", 0.8333, 0.6667, 0.5205], ["N", 0.8333, 0.1667, 0.5205], ["Ga", 0.0, 0.5, 0.4795], ["Ga", 0.1667, 0.8333, 0.4795], ["Ga", 0.0, 0.0, 0.4795], ["Ga", 0.1667, 0.3333, 0.4795], ["Ga", 0.3333, 0.6667, 0.4795], ["Ga", 0.3333, 0.1667, 0.4795], ["Ga", 0.5, 0.5, 0.4795], ["Ga", 0.6667, 0.8333, 0.4795], ["Ga", 0.5, 0.0, 0.4795], ["Ga", 0.6667, 0.3333, 0.4795], ["Ga", 0.8333, 0.6667, 0.4795], ["Ga", 0.8333, 0.1667, 0.4795], ["N", 0.1667, 0.6667, 0.4661], ["N", 0.3333, 1.0, 0.4661], ["N", 0.1667, 0.1667, 0.4661], ["N", 0.3333, 0.5, 0.4661], ["N", 0.5, 0.8333, 0.4661], ["N", 0.5, 0.3333, 0.4661], ["N", 0.6667, 0.6667, 0.4661], ["N", 0.8333, 1.0, 0.4661], ["N", 0.6667, 0.1667, 0.4661], ["N", 0.8333, 0.5, 0.4661], ["N", 0.0, 0.8333, 0.4661], ["N", 1.0, 0.3333, 0.4661], ["Ga", 0.1667, 0.6667, 0.425], ["Ga", 0.3333, 1.0, 0.425], ["Ga", 0.1667, 0.1667, 0.425], ["Ga", 0.3333, 0.5, 0.425], ["Ga", 0.5, 0.8333, 0.425], ["Ga", 0.5, 0.3333, 0.425], ["Ga", 0.6667, 0.6667, 0.425], ["Ga", 0.8333, 1.0, 0.425], ["Ga", 0.6667, 0.1667, 0.425], ["Ga", 0.8333, 0.5, 0.425], ["Ga", 0.0, 0.8333, 0.425], ["Ga", 1.0, 0.3333, 0.425], ["N", 0.0, 0.5, 0.4116], ["N", 0.1667, 0.8333, 0.4116], ["N", 0.0, 0.0, 0.4116], ["N", 0.1667, 0.3333, 0.4116], ["N", 0.3333, 0.6667, 0.4116], ["N", 0.3333, 0.1667, 0.4116], ["N", 0.5, 0.5, 0.4116], ["N", 0.6667, 0.8333, 0.4116], ["N", 0.5, 0.0, 0.4116], ["N", 0.6667, 0.3333, 0.4116], ["N", 0.8333, 0.6667, 0.4116], ["N", 0.8333, 0.1667, 0.4116], ["Ga", 0.0, 0.5, 0.3706], ["Ga", 0.1667, 0.8333, 0.3706], ["Ga", 0.0, 0.0, 0.3706], ["Ga", 0.1667, 0.3333, 0.3706], ["Ga", 0.3333, 0.6667, 0.3706], ["Ga", 0.3333, 0.1667, 0.3706], ["Ga", 0.5, 0.5, 0.3706], ["Ga", 0.6667, 0.8333, 0.3706], ["Ga", 0.5, 0.0, 0.3706], ["Ga", 0.6667, 0.3333, 0.3706], ["Ga", 0.8333, 0.6667, 0.3706], ["Ga", 0.8333, 0.1667, 0.3706], ["N", 0.1667, 0.6667, 0.3571], ["N", 0.3333, 1.0, 0.3571], ["N", 0.1667, 0.1667, 0.3571], ["N", 0.3333, 0.5, 0.3571], ["N", 0.5, 0.8333, 0.3571], ["N", 0.5, 0.3333, 0.3571], ["N", 0.6667, 0.6667, 0.3571], ["N", 0.8333, 1.0, 0.3571], ["N", 0.6667, 0.1667, 0.3571], ["N", 0.8333, 0.5, 0.3571], ["N", 0.0, 0.8333, 0.3571], ["N", 1.0, 0.3333, 0.3571], ["H", 0.3333, 1.0, 0.3357], ["H", 0.1667, 0.1667, 0.3357], ["H", 0.3333, 0.5, 0.3357], ["H", 0.5, 0.8333, 0.3357], ["H", 0.6667, 0.6667, 0.3357], ["H", 0.6667, 0.1667, 0.3357], ["H", 0.8333, 0.5, 0.3357], ["H", 0.0, 0.8333, 0.3357], ["H", 1.0, 0.3333, 0.3357], ["Ga", 0.9971, 0.5005, 0.9983], ["Ga", 0.1664, 0.8317, 0.0021], ["Ga", 0.9957, 0.0019, 0.9996], ["Ga", 0.167, 0.3361, 0.9989], ["Ga", 0.3299, 0.6665, 0.0016], ["Ga", 0.3318, 0.1665, 0.0023], ["Ga", 0.4996, 0.4996, 0.0015], ["Ga", 0.6638, 0.8335, 0.9991], ["Ga", 0.4989, 0.0005, 0.0006], ["Ga", 0.6652, 0.3345, 0.0011], ["Ga", 0.833, 0.6692, 0.9989], ["Ga", 0.831, 0.1677, 0.9998], ["N", 0.1624, 0.6636, 0.0145], ["N", 0.3332, 0.0003, 0.014], ["N", 0.1642, 0.1671, 0.0132], ["N", 0.333, 0.5001, 0.0134], ["N", 0.498, 0.8329, 0.0136], ["N", 0.4985, 0.3332, 0.0145], ["N", 0.6657, 0.6677, 0.0131], ["N", 0.83, 0.0006, 0.0133], ["N", 0.6663, 0.1682, 0.0135], ["N", 0.832, 0.5027, 0.0127], ["N", 0.9993, 0.8364, 0.0128], ["N", 0.9985, 0.3349, 0.0126], ["Ga", 0.1657, 0.6655, 0.0549], ["Ga", 0.3338, 0.9999, 0.055], ["Ga", 0.1658, 0.1668, 0.0544], ["Ga", 0.3329, 0.4996, 0.0546], ["Ga", 0.5002, 0.8333, 0.0545], ["Ga", 0.5002, 0.3335, 0.0552], ["Ga", 0.667, 0.6672, 0.0543], ["Ga", 0.8329, 0.0001, 0.0543], ["Ga", 0.6672, 0.167, 0.0546], ["Ga", 0.834, 0.501, 0.0541], ["Ga", 0.9996, 0.8338, 0.0542], ["Ga", 0.9999, 0.3339, 0.0539], ["N", 0.0, 0.5, 0.0679], ["N", 0.1667, 0.8333, 0.0679], ["N", 0.0, 0.0, 0.0679], ["N", 0.1667, 0.3333, 0.0679], ["N", 0.3333, 0.6667, 0.0679], ["N", 0.3333, 0.1667, 0.0679], ["N", 0.5, 0.5, 0.0679], ["N", 0.6667, 0.8333, 0.0679], ["N", 0.5, 0.0, 0.0679], ["N", 0.6667, 0.3333, 0.0679], ["N", 0.8333, 0.6667, 0.0679], ["N", 0.8333, 0.1667, 0.0679], ["Ga", 0.0, 0.5, 0.1089], ["Ga", 0.1667, 0.8333, 0.1089], ["Ga", 0.0, 0.0, 0.1089], ["Ga", 0.1667, 0.3333, 0.1089], ["Ga", 0.3333, 0.6667, 0.1089], ["Ga", 0.3333, 0.1667, 0.1089], ["Ga", 0.5, 0.5, 0.1089], ["Ga", 0.6667, 0.8333, 0.1089], ["Ga", 0.5, 0.0, 0.1089], ["Ga", 0.6667, 0.3333, 0.1089], ["Ga", 0.8333, 0.6667, 0.1089], ["Ga", 0.8333, 0.1667, 0.1089], ["N", 0.1667, 0.6667, 0.1224], ["N", 0.3333, 1.0, 0.1224], ["N", 0.1667, 0.1667, 0.1224], ["N", 0.3333, 0.5, 0.1224], ["N", 0.5, 0.8333, 0.1224], ["N", 0.5, 0.3333, 0.1224], ["N", 0.6667, 0.6667, 0.1224], ["N", 0.8333, 1.0, 0.1224], ["N", 0.6667, 0.1667, 0.1224], ["N", 0.8333, 0.5, 0.1224], ["N", 0.0, 0.8333, 0.1224], ["N", 1.0, 0.3333, 0.1224], ["Ga", 0.1667, 0.6667, 0.1634], ["Ga", 0.3333, 1.0, 0.1634], ["Ga", 0.1667, 0.1667, 0.1634], ["Ga", 0.3333, 0.5, 0.1634], ["Ga", 0.5, 0.8333, 0.1634], ["Ga", 0.5, 0.3333, 0.1634], ["Ga", 0.6667, 0.6667, 0.1634], ["Ga", 0.8333, 1.0, 0.1634], ["Ga", 0.6667, 0.1667, 0.1634], ["Ga", 0.8333, 0.5, 0.1634], ["Ga", 0.0, 0.8333, 0.1634], ["Ga", 1.0, 0.3333, 0.1634], ["N", 0.0, 0.5, 0.1768], ["N", 0.1667, 0.8333, 0.1768], ["N", 0.0, 0.0, 0.1768], ["N", 0.1667, 0.3333, 0.1768], ["N", 0.3333, 0.6667, 0.1768], ["N", 0.3333, 0.1667, 0.1768], ["N", 0.5, 0.5, 0.1768], ["N", 0.6667, 0.8333, 0.1768], ["N", 0.5, 0.0, 0.1768], ["N", 0.6667, 0.3333, 0.1768], ["N", 0.8333, 0.6667, 0.1768], ["N", 0.8333, 0.1667, 0.1768], ["Ga", 0.0, 0.5, 0.2179], ["Ga", 0.1667, 0.8333, 0.2179], ["Ga", 0.0, 0.0, 0.2179], ["Ga", 0.1667, 0.3333, 0.2179], ["Ga", 0.3333, 0.6667, 0.2179], ["Ga", 0.3333, 0.1667, 0.2179], ["Ga", 0.5, 0.5, 0.2179], ["Ga", 0.6667, 0.8333, 0.2179], ["Ga", 0.5, 0.0, 0.2179], ["Ga", 0.6667, 0.3333, 0.2179], ["Ga", 0.8333, 0.6667, 0.2179], ["Ga", 0.8333, 0.1667, 0.2179], ["N", 0.1667, 0.6667, 0.2313], ["N", 0.3333, 1.0, 0.2313], ["N", 0.1667, 0.1667, 0.2313], ["N", 0.3333, 0.5, 0.2313], ["N", 0.5, 0.8333, 0.2313], ["N", 0.5, 0.3333, 0.2313], ["N", 0.6667, 0.6667, 0.2313], ["N", 0.8333, 1.0, 0.2313], ["N", 0.6667, 0.1667, 0.2313], ["N", 0.8333, 0.5, 0.2313], ["N", 0.0, 0.8333, 0.2313], ["N", 1.0, 0.3333, 0.2313], ["H", 0.3333, 1.0, 0.2527], ["H", 0.1667, 0.1667, 0.2527], ["H", 0.3333, 0.5, 0.2527], ["H", 0.5, 0.8333, 0.2527], ["H", 0.6667, 0.6667, 0.2527], ["H", 0.6667, 0.1667, 0.2527], ["H", 0.8333, 0.5, 0.2527], ["H", 0.0, 0.8333, 0.2527], ["H", 1.0, 0.3333, 0.2527], ["O", 0.7953, 0.9694, 0.9127], ["Pr", 0.8034, 0.348, 0.9251], ["Nb", 0.9053, 0.3892, 0.712], ["Pr", 0.1604, 0.9841, 0.9342], ["Nb", 0.8278, 0.6776, 0.7186], ["O", 0.9174, 0.1955, 0.8589], ["O", 0.6478, 0.3331, 0.9621], ["O", 0.2646, 0.5571, 0.6612], ["O", 0.8318, 0.244, 0.7374], ["O", 0.6438, 0.5265, 0.8034], ["O", 0.4819, 0.6444, 0.8281], ["O", 0.3755, 0.3775, 0.803], ["O", 0.9654, 0.4534, 0.7781], ["O", 0.2747, 0.434, 0.8624], ["O", 0.8333, 0.6967, 0.9603], ["Pr", 0.9506, 0.0536, 0.7608], ["O", 0.5716, 0.7211, 0.6814], ["N", 0.6449, 0.0205, 0.6803], ["Nb", 0.4858, 0.3219, 0.942], ["O", 0.5134, 0.8982, 0.8459], ["O", 0.5972, 0.2178, 0.7599], ["O", 0.4956, 0.476, 0.9618], ["O", 0.7959, 0.1457, 0.7933], ["Nb", 0.0076, 0.1938, 0.9412], ["Nb", 0.6533, 0.1496, 0.6545], ["O", 0.1342, 0.3088, 0.6255], ["O", 0.6403, 0.3325, 0.6276], ["N", 0.4822, 0.1725, 0.6694], ["N", 0.6925, 0.3316, 0.807], ["Nb", 0.0034, 0.743, 0.8807], ["Nb", 0.4804, 0.3239, 0.6472], ["O", 0.9879, 0.0146, 0.9598], ["O", 0.2408, 0.6882, 0.8546], ["Nb", 0.7333, 0.4775, 0.8382], ["O", 0.1808, 0.8263, 0.9635], ["N", 0.0004, 0.8359, 0.7318], ["Pr", 0.4252, 0.9677, 0.7659], ["N", 0.1575, 0.3292, 0.959], ["Nb", 0.7716, 0.785, 0.9352], ["O", 0.8244, 0.699, 0.6255], ["Pr", 0.5504, 0.6601, 0.7771], ["N", 0.2918, 0.8819, 0.8106], ["Nb", 0.6305, 0.8849, 0.7054], ["N", 0.8882, 0.9368, 0.854], ["O", 0.7925, 0.687, 0.6804], ["O", 0.191, 0.9556, 0.6778], ["Nb", 0.9025, 0.8438, 0.8226], ["O", 0.7516, 0.3069, 0.6837], ["Pr", 0.3668, 0.5317, 0.7019], ["O", 0.1577, 0.9002, 0.8598], ["Nb", 0.1565, 0.657, 0.9423], ["O", 0.4972, 0.1348, 0.8589], ["O", 0.9703, 0.2831, 0.9103], ["Nb", 0.1566, 0.4749, 0.7662], ["O", 0.4613, 0.3965, 0.6837], ["O", 0.3806, 0.3447, 0.9121], ["O", 0.6371, 0.6522, 0.9138], ["O", 0.8032, 0.3761, 0.8565], ["Nb", 0.3632, 0.762, 0.8223], ["O", 0.5201, 0.0065, 0.9621], ["O", 0.1973, 0.5704, 0.9113], ["O", 0.1231, 0.1306, 0.7225], ["Pr", 0.6959, 0.1339, 0.8405], ["Nb", 0.4353, 0.2392, 0.8792], ["O", 0.4903, 0.8285, 0.7889], ["Nb", 0.9257, 0.0655, 0.8827], ["O", 0.3379, 0.5405, 0.7494], ["N", 0.4872, 0.0113, 0.6294], ["O", 0.9346, 0.8249, 0.9053], ["O", 0.7946, 0.9606, 0.7258], ["Nb", 0.3222, 0.0114, 0.646], ["N", 0.8889, 0.6742, 0.8428], ["Pr", 0.5563, 0.2864, 0.7143], ["O", 0.2383, 0.5849, 0.7988], ["Nb", 0.0953, 0.4237, 0.648], ["O", 0.5995, 0.3352, 0.9093], ["O", 0.0239, 0.5104, 0.6256], ["N", 0.079, 0.974, 0.8053], ["O", 0.4794, 0.8186, 0.9163], ["Pr", 0.3952, 0.5638, 0.9258], ["Nb", 0.2426, 0.0169, 0.8248], ["O", 0.2944, 0.1913, 0.8515], ["O", 0.6697, 0.6663, 0.7343], ["O", 0.0957, 0.2924, 0.7712], ["Nb", 0.4154, 0.4622, 0.8385], ["O", 0.7908, 0.8412, 0.7932], ["Nb", 0.5222, 0.3345, 0.7872], ["O", 0.3862, 0.1443, 0.7974], ["O", 0.097, 0.4958, 0.7275], ["O", 0.1847, 0.8614, 0.6242], ["N", 0.5306, 0.5191, 0.6299], ["O", 0.9467, 0.5646, 0.8928], ["Pr", 0.3808, 0.9024, 0.8841], ["O", 0.8318, 0.1654, 0.9596], ["O", 0.5023, 0.3927, 0.7527], ["O", 0.3355, 0.0486, 0.7309], ["Nb", 0.6205, 0.9698, 0.9357], ["O", 0.3444, 0.1687, 0.9627], ["N", 0.8236, 0.5006, 0.7235], ["Pr", 0.0762, 0.4541, 0.8699], ["O", 0.0831, 0.125, 0.9066], ["O", 0.6512, 0.1012, 0.9075], ["Nb", 0.6763, 0.6856, 0.6475], ["O", 0.8023, 0.1882, 0.6279], ["O", 0.3588, 0.0926, 0.9063], ["Nb", 0.7913, 0.2934, 0.7771], ["O", 0.6683, 0.8265, 0.6272], ["N", 0.325, 0.1726, 0.6271], ["O", 0.0027, 0.3453, 0.681], ["N", 0.6663, 0.8376, 0.9592], ["O", 0.3082, 0.6568, 0.9626], ["N", 0.9955, 0.5182, 0.9582], ["Nb", 0.1585, 0.9899, 0.7153], ["O", 0.1598, 0.7923, 0.9097], ["O", 0.4823, 0.8392, 0.7289], ["N", 0.5598, 0.4321, 0.8574]]}, "structure_after_r2scan": {"lattice_angstrom": [[9.567, 5.524, 0.0], [-9.567, 5.524, 0.0], [0.0, 0.0, 47.681]], "sites_fractional": [["Ga", 0.0037, 0.5037, 0.5891], ["Ga", 0.1705, 0.8393, 0.5872], ["Ga", 0.9999, 0.0009, 0.5824], ["Ga", 0.1631, 0.3314, 0.5888], ["Ga", 0.3341, 0.6696, 0.5826], ["Ga", 0.3354, 0.1706, 0.5886], ["Ga", 0.5073, 0.5058, 0.5912], ["Ga", 0.6684, 0.8347, 0.5891], ["Ga", 0.4994, 0.0047, 0.5911], ["Ga", 0.6656, 0.3348, 0.5896], ["Ga", 0.834, 0.6704, 0.5886], ["Ga", 0.8306, 0.1734, 0.5906], ["N", 0.1681, 0.6707, 0.5741], ["N", 0.3366, 0.0059, 0.574], ["N", 0.167, 0.1686, 0.5747], ["N", 0.3347, 0.5004, 0.5766], ["N", 0.5022, 0.8375, 0.5757], ["N", 0.5012, 0.3388, 0.5751], ["N", 0.6673, 0.6698, 0.5743], ["N", 0.8337, 0.0057, 0.576], ["N", 0.6651, 0.1689, 0.5751], ["N", 0.8359, 0.5028, 0.5764], ["N", 0.001, 0.8351, 0.574], ["N", 0.9991, 0.335, 0.5752], ["Ga", 0.1654, 0.6669, 0.5332], ["Ga", 0.335, 0.0016, 0.534], ["Ga", 0.1686, 0.168, 0.5334], ["Ga", 0.3344, 0.4987, 0.5342], ["Ga", 0.5018, 0.8362, 0.534], ["Ga", 0.5009, 0.3344, 0.5346], ["Ga", 0.6662, 0.6664, 0.5342], ["Ga", 0.8319, 0.0013, 0.534], ["Ga", 0.6659, 0.1671, 0.5347], ["Ga", 0.833, 0.4996, 0.5349], ["Ga", 0.9998, 0.832, 0.5332], ["Ga", 0.9991, 0.3331, 0.5345], ["N", 0.0, 0.5, 0.5205], ["N", 0.1667, 0.8333, 0.5205], ["N", 0.0, 0.0, 0.5205], ["N", 0.1667, 0.3333, 0.5205], ["N", 0.3333, 0.6667, 0.5205], ["N", 0.3333, 0.1667, 0.5205], ["N", 0.5, 0.5, 0.5205], ["N", 0.6667, 0.8333, 0.5205], ["N", 0.5, 0.0, 0.5205], ["N", 0.6667, 0.3333, 0.5205], ["N", 0.8333, 0.6667, 0.5205], ["N", 0.8333, 0.1667, 0.5205], ["Ga", 0.0, 0.5, 0.4795], ["Ga", 0.1667, 0.8333, 0.4795], ["Ga", 0.0, 0.0, 0.4795], ["Ga", 0.1667, 0.3333, 0.4795], ["Ga", 0.3333, 0.6667, 0.4795], ["Ga", 0.3333, 0.1667, 0.4795], ["Ga", 0.5, 0.5, 0.4795], ["Ga", 0.6667, 0.8333, 0.4795], ["Ga", 0.5, 0.0, 0.4795], ["Ga", 0.6667, 0.3333, 0.4795], ["Ga", 0.8333, 0.6667, 0.4795], ["Ga", 0.8333, 0.1667, 0.4795], ["N", 0.1667, 0.6667, 0.4661], ["N", 0.3333, 1.0, 0.4661], ["N", 0.1667, 0.1667, 0.4661], ["N", 0.3333, 0.5, 0.4661], ["N", 0.5, 0.8333, 0.4661], ["N", 0.5, 0.3333, 0.4661], ["N", 0.6667, 0.6667, 0.4661], ["N", 0.8333, 1.0, 0.4661], ["N", 0.6667, 0.1667, 0.4661], ["N", 0.8333, 0.5, 0.4661], ["N", 0.0, 0.8333, 0.4661], ["N", 1.0, 0.3333, 0.4661], ["Ga", 0.1667, 0.6667, 0.425], ["Ga", 0.3333, 1.0, 0.425], ["Ga", 0.1667, 0.1667, 0.425], ["Ga", 0.3333, 0.5, 0.425], ["Ga", 0.5, 0.8333, 0.425], ["Ga", 0.5, 0.3333, 0.425], ["Ga", 0.6667, 0.6667, 0.425], ["Ga", 0.8333, 1.0, 0.425], ["Ga", 0.6667, 0.1667, 0.425], ["Ga", 0.8333, 0.5, 0.425], ["Ga", 0.0, 0.8333, 0.425], ["Ga", 1.0, 0.3333, 0.425], ["N", 0.0, 0.5, 0.4116], ["N", 0.1667, 0.8333, 0.4116], ["N", 0.0, 0.0, 0.4116], ["N", 0.1667, 0.3333, 0.4116], ["N", 0.3333, 0.6667, 0.4116], ["N", 0.3333, 0.1667, 0.4116], ["N", 0.5, 0.5, 0.4116], ["N", 0.6667, 0.8333, 0.4116], ["N", 0.5, 0.0, 0.4116], ["N", 0.6667, 0.3333, 0.4116], ["N", 0.8333, 0.6667, 0.4116], ["N", 0.8333, 0.1667, 0.4116], ["Ga", 0.0, 0.5, 0.3706], ["Ga", 0.1667, 0.8333, 0.3706], ["Ga", 0.0, 0.0, 0.3706], ["Ga", 0.1667, 0.3333, 0.3706], ["Ga", 0.3333, 0.6667, 0.3706], ["Ga", 0.3333, 0.1667, 0.3706], ["Ga", 0.5, 0.5, 0.3706], ["Ga", 0.6667, 0.8333, 0.3706], ["Ga", 0.5, 0.0, 0.3706], ["Ga", 0.6667, 0.3333, 0.3706], ["Ga", 0.8333, 0.6667, 0.3706], ["Ga", 0.8333, 0.1667, 0.3706], ["N", 0.1667, 0.6667, 0.3571], ["N", 0.3333, 1.0, 0.3571], ["N", 0.1667, 0.1667, 0.3571], ["N", 0.3333, 0.5, 0.3571], ["N", 0.5, 0.8333, 0.3571], ["N", 0.5, 0.3333, 0.3571], ["N", 0.6667, 0.6667, 0.3571], ["N", 0.8333, 1.0, 0.3571], ["N", 0.6667, 0.1667, 0.3571], ["N", 0.8333, 0.5, 0.3571], ["N", 0.0, 0.8333, 0.3571], ["N", 1.0, 0.3333, 0.3571], ["H", 0.3333, 1.0, 0.3357], ["H", 0.1667, 0.1667, 0.3357], ["H", 0.3333, 0.5, 0.3357], ["H", 0.5, 0.8333, 0.3357], ["H", 0.6667, 0.6667, 0.3357], ["H", 0.6667, 0.1667, 0.3357], ["H", 0.8333, 0.5, 0.3357], ["H", 0.0, 0.8333, 0.3357], ["H", 1.0, 0.3333, 0.3357], ["Ga", 0.9965, 0.4961, 0.9981], ["Ga", 0.1669, 0.8264, 0.0019], ["Ga", 0.9975, 0.9982, 0.9998], ["Ga", 0.1673, 0.3321, 0.9984], ["Ga", 0.3303, 0.6624, 0.0012], ["Ga", 0.3323, 0.162, 0.002], ["Ga", 0.4998, 0.4944, 0.001], ["Ga", 0.665, 0.8296, 0.9988], ["Ga", 0.5009, 0.9969, 1.0], ["Ga", 0.6664, 0.3313, 0.0007], ["Ga", 0.833, 0.6652, 0.9995], ["Ga", 0.8324, 0.1638, 0.9994], ["N", 0.1629, 0.6589, 0.0146], ["N", 0.3346, 0.9959, 0.0138], ["N", 0.1658, 0.1642, 0.0133], ["N", 0.3337, 0.4963, 0.0133], ["N", 0.4987, 0.8293, 0.0133], ["N", 0.4991, 0.3288, 0.0145], ["N", 0.6652, 0.6633, 0.0132], ["N", 0.8313, 0.9973, 0.0133], ["N", 0.6675, 0.1649, 0.0133], ["N", 0.8324, 0.4992, 0.0131], ["N", 0.0003, 0.8326, 0.0131], ["N", 0.9991, 0.331, 0.0127], ["Ga", 0.1657, 0.6649, 0.0548], ["Ga", 0.334, 0.9994, 0.0547], ["Ga", 0.1661, 0.1667, 0.0542], ["Ga", 0.333, 0.4991, 0.0542], ["Ga", 0.5002, 0.8329, 0.0542], ["Ga", 0.5003, 0.3331, 0.0549], ["Ga", 0.6667, 0.6667, 0.0541], ["Ga", 0.833, 0.9998, 0.0541], ["Ga", 0.6672, 0.1665, 0.0542], ["Ga", 0.8339, 0.5004, 0.054], ["Ga", 0.9998, 0.8335, 0.0542], ["Ga", 1.0, 0.3334, 0.0536], ["N", 0.0, 0.5, 0.0679], ["N", 0.1667, 0.8333, 0.0679], ["N", 0.0, 0.0, 0.0679], ["N", 0.1667, 0.3333, 0.0679], ["N", 0.3333, 0.6667, 0.0679], ["N", 0.3333, 0.1667, 0.0679], ["N", 0.5, 0.5, 0.0679], ["N", 0.6667, 0.8333, 0.0679], ["N", 0.5, 0.0, 0.0679], ["N", 0.6667, 0.3333, 0.0679], ["N", 0.8333, 0.6667, 0.0679], ["N", 0.8333, 0.1667, 0.0679], ["Ga", 0.0, 0.5, 0.1089], ["Ga", 0.1667, 0.8333, 0.1089], ["Ga", 0.0, 0.0, 0.1089], ["Ga", 0.1667, 0.3333, 0.1089], ["Ga", 0.3333, 0.6667, 0.1089], ["Ga", 0.3333, 0.1667, 0.1089], ["Ga", 0.5, 0.5, 0.1089], ["Ga", 0.6667, 0.8333, 0.1089], ["Ga", 0.5, 0.0, 0.1089], ["Ga", 0.6667, 0.3333, 0.1089], ["Ga", 0.8333, 0.6667, 0.1089], ["Ga", 0.8333, 0.1667, 0.1089], ["N", 0.1667, 0.6667, 0.1224], ["N", 0.3333, 1.0, 0.1224], ["N", 0.1667, 0.1667, 0.1224], ["N", 0.3333, 0.5, 0.1224], ["N", 0.5, 0.8333, 0.1224], ["N", 0.5, 0.3333, 0.1224], ["N", 0.6667, 0.6667, 0.1224], ["N", 0.8333, 1.0, 0.1224], ["N", 0.6667, 0.1667, 0.1224], ["N", 0.8333, 0.5, 0.1224], ["N", 0.0, 0.8333, 0.1224], ["N", 1.0, 0.3333, 0.1224], ["Ga", 0.1667, 0.6667, 0.1634], ["Ga", 0.3333, 1.0, 0.1634], ["Ga", 0.1667, 0.1667, 0.1634], ["Ga", 0.3333, 0.5, 0.1634], ["Ga", 0.5, 0.8333, 0.1634], ["Ga", 0.5, 0.3333, 0.1634], ["Ga", 0.6667, 0.6667, 0.1634], ["Ga", 0.8333, 1.0, 0.1634], ["Ga", 0.6667, 0.1667, 0.1634], ["Ga", 0.8333, 0.5, 0.1634], ["Ga", 0.0, 0.8333, 0.1634], ["Ga", 1.0, 0.3333, 0.1634], ["N", 0.0, 0.5, 0.1768], ["N", 0.1667, 0.8333, 0.1768], ["N", 0.0, 0.0, 0.1768], ["N", 0.1667, 0.3333, 0.1768], ["N", 0.3333, 0.6667, 0.1768], ["N", 0.3333, 0.1667, 0.1768], ["N", 0.5, 0.5, 0.1768], ["N", 0.6667, 0.8333, 0.1768], ["N", 0.5, 0.0, 0.1768], ["N", 0.6667, 0.3333, 0.1768], ["N", 0.8333, 0.6667, 0.1768], ["N", 0.8333, 0.1667, 0.1768], ["Ga", 0.0, 0.5, 0.2179], ["Ga", 0.1667, 0.8333, 0.2179], ["Ga", 0.0, 0.0, 0.2179], ["Ga", 0.1667, 0.3333, 0.2179], ["Ga", 0.3333, 0.6667, 0.2179], ["Ga", 0.3333, 0.1667, 0.2179], ["Ga", 0.5, 0.5, 0.2179], ["Ga", 0.6667, 0.8333, 0.2179], ["Ga", 0.5, 0.0, 0.2179], ["Ga", 0.6667, 0.3333, 0.2179], ["Ga", 0.8333, 0.6667, 0.2179], ["Ga", 0.8333, 0.1667, 0.2179], ["N", 0.1667, 0.6667, 0.2313], ["N", 0.3333, 1.0, 0.2313], ["N", 0.1667, 0.1667, 0.2313], ["N", 0.3333, 0.5, 0.2313], ["N", 0.5, 0.8333, 0.2313], ["N", 0.5, 0.3333, 0.2313], ["N", 0.6667, 0.6667, 0.2313], ["N", 0.8333, 1.0, 0.2313], ["N", 0.6667, 0.1667, 0.2313], ["N", 0.8333, 0.5, 0.2313], ["N", 0.0, 0.8333, 0.2313], ["N", 1.0, 0.3333, 0.2313], ["H", 0.3333, 1.0, 0.2527], ["H", 0.1667, 0.1667, 0.2527], ["H", 0.3333, 0.5, 0.2527], ["H", 0.5, 0.8333, 0.2527], ["H", 0.6667, 0.6667, 0.2527], ["H", 0.6667, 0.1667, 0.2527], ["H", 0.8333, 0.5, 0.2527], ["H", 0.0, 0.8333, 0.2527], ["H", 1.0, 0.3333, 0.2527], ["O", 0.7944, 0.9505, 0.9121], ["Pr", 0.8028, 0.3314, 0.9247], ["Nb", 0.9048, 0.3896, 0.7131], ["Pr", 0.16, 0.9671, 0.9339], ["Nb", 0.8196, 0.6711, 0.7187], ["O", 0.9213, 0.1742, 0.858], ["O", 0.6508, 0.3259, 0.9621], ["O", 0.2793, 0.549, 0.6669], ["O", 0.811, 0.2378, 0.7366], ["O", 0.6551, 0.5014, 0.8046], ["O", 0.4831, 0.6182, 0.8308], ["O", 0.3843, 0.3635, 0.8033], ["O", 0.9583, 0.4159, 0.7831], ["O", 0.2696, 0.4091, 0.8644], ["O", 0.8276, 0.6832, 0.9611], ["Pr", 0.9587, 0.0183, 0.7633], ["O", 0.5918, 0.7329, 0.6808], ["N", 0.6633, 0.0308, 0.6809], ["Nb", 0.4837, 0.3061, 0.9416], ["O", 0.5132, 0.8738, 0.8456], ["O", 0.589, 0.1928, 0.7621], ["O", 0.4889, 0.4595, 0.962], ["O", 0.7757, 0.1028, 0.7935], ["Nb", 0.0114, 0.1835, 0.9409], ["Nb", 0.663, 0.1524, 0.6548], ["O", 0.1451, 0.3134, 0.6269], ["O", 0.6471, 0.3309, 0.6282], ["N", 0.4805, 0.1658, 0.6704], ["N", 0.686, 0.2947, 0.8095], ["Nb", 0.0008, 0.7237, 0.8814], ["Nb", 0.4918, 0.3228, 0.6495], ["O", 0.9951, 0.0081, 0.9603], ["O", 0.2407, 0.6665, 0.8557], ["Nb", 0.7301, 0.4486, 0.8396], ["O", 0.1765, 0.8103, 0.9639], ["N", 0.9931, 0.8226, 0.7334], ["Pr", 0.4315, 0.9467, 0.7677], ["N", 0.1598, 0.3208, 0.9588], ["Nb", 0.7694, 0.7676, 0.9346], ["O", 0.8358, 0.7021, 0.6257], ["Pr", 0.5472, 0.6199, 0.7797], ["N", 0.2919, 0.857, 0.8114], ["Nb", 0.6459, 0.8908, 0.7057], ["N", 0.8973, 0.9129, 0.8552], ["O", 0.8005, 0.6874, 0.6803], ["O", 0.195, 0.9496, 0.6784], ["Nb", 0.8976, 0.8129, 0.8235], ["O", 0.7458, 0.3075, 0.6836], ["Pr", 0.4084, 0.5447, 0.7058], ["O", 0.1601, 0.8783, 0.8607], ["Nb", 0.1516, 0.6398, 0.9418], ["O", 0.4919, 0.1067, 0.8589], ["O", 0.9697, 0.2656, 0.9094], ["Nb", 0.1523, 0.4434, 0.7693], ["O", 0.4834, 0.3994, 0.6862], ["O", 0.3788, 0.3271, 0.9125], ["O", 0.6302, 0.6328, 0.9147], ["O", 0.8016, 0.3509, 0.8594], ["Nb", 0.3627, 0.7339, 0.8229], ["O", 0.5276, 0.9971, 0.9618], ["O", 0.1904, 0.5482, 0.9118], ["O", 0.1392, 0.1142, 0.7265], ["Pr", 0.6953, 0.1101, 0.8414], ["Nb", 0.4334, 0.2127, 0.879], ["O", 0.4735, 0.7818, 0.7883], ["Nb", 0.9299, 0.0478, 0.8826], ["O", 0.3322, 0.5147, 0.7517], ["N", 0.4901, 0.0115, 0.6301], ["O", 0.9356, 0.806, 0.9072], ["O", 0.8044, 0.9573, 0.7271], ["Nb", 0.325, 0.0126, 0.6465], ["N", 0.884, 0.6456, 0.8449], ["Pr", 0.5615, 0.2681, 0.7163], ["O", 0.2287, 0.5422, 0.8032], ["Nb", 0.1144, 0.4315, 0.6503], ["O", 0.5945, 0.3107, 0.9095], ["O", 0.0574, 0.5257, 0.6259], ["N", 0.0719, 0.9388, 0.8054], ["O", 0.4745, 0.7988, 0.9166], ["Pr", 0.3883, 0.543, 0.9264], ["Nb", 0.239, 0.9893, 0.8249], ["O", 0.2915, 0.1689, 0.8517], ["O", 0.6537, 0.6554, 0.7334], ["O", 0.0861, 0.259, 0.7733], ["Nb", 0.4091, 0.4337, 0.8404], ["O", 0.7834, 0.8115, 0.7947], ["Nb", 0.5235, 0.3076, 0.7884], ["O", 0.3783, 0.1211, 0.798], ["O", 0.081, 0.4764, 0.7329], ["O", 0.1868, 0.8658, 0.6241], ["N", 0.538, 0.519, 0.6309], ["O", 0.9486, 0.5475, 0.8947], ["Pr", 0.3765, 0.8796, 0.8835], ["O", 0.8371, 0.1581, 0.9595], ["O", 0.5147, 0.381, 0.7544], ["O", 0.336, 0.0161, 0.732], ["Nb", 0.6196, 0.9524, 0.9346], ["O", 0.3425, 0.1528, 0.9628], ["N", 0.8217, 0.4992, 0.7238], ["Pr", 0.0718, 0.4335, 0.8697], ["O", 0.0845, 0.1083, 0.9072], ["O", 0.654, 0.0832, 0.9061], ["Nb", 0.6857, 0.688, 0.6473], ["O", 0.8091, 0.1876, 0.6281], ["O", 0.3578, 0.071, 0.907], ["Nb", 0.786, 0.2607, 0.7786], ["O", 0.6772, 0.8293, 0.6271], ["N", 0.3322, 0.1788, 0.6284], ["O", 0.0001, 0.3541, 0.6808], ["N", 0.6711, 0.8296, 0.9593], ["O", 0.3044, 0.6431, 0.9627], ["N", 0.9898, 0.5042, 0.9583], ["Nb", 0.1622, 0.9697, 0.7166], ["O", 0.1611, 0.7759, 0.9102], ["O", 0.4916, 0.8328, 0.7282], ["N", 0.5561, 0.4055, 0.8585]]}, "definitions": "The barrier for holes is the channel's valence edge less the insulator's, and that for electrons is the insulator's conduction edge less the channel's. By our own rule, the glass's valence edge passes over one filled level for every 20 anions, which in oxides usually puts it 0.2 to 0.7 eV under the highest, and with nitrogen can put it further. Its conduction edge passes over up to as many empty levels that are spread over fewer than ten atoms.", "run_times": ["r²SCAN and HSE06 on the channel's crystal in our DFT code (4 atoms): 11 s on 16 vCPUs (Intel Xeon).", "melt, quench and vibrations of the glass with PET-MAD, 6 runs (99 atoms): 1,165 to 1,308 s each on 4 vCPUs (Intel Xeon).", "r²SCAN relaxation of the glass in our DFT code, 6 runs (99 atoms): 450 to 1,407 s each on 16 vCPUs (Intel Xeon).", "levels of the glass in our DFT code, once with HSE06 and twice with dielectric-dependent PBE0, 6 runs (99 atoms): 396 to 777 s each on 16 vCPUs (Intel Xeon).", "melt and quench of the insulator on the channel with PET-MAD, 10 runs (284 atoms): 642 to 2,291 s each on 16 vCPUs (AMD EPYC, Intel Xeon).", "r²SCAN relaxation of the stack in our DFT code, 10 runs (374 atoms): 693 to 1,370 s each on 16 vCPUs (Intel Xeon)."]}